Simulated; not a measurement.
{"formula": "YZr3F15", "space_group": "C2/c", "property": "relaxed structure and formation energy", "method": {"name": "r²SCAN", "program": "dft", "known_error": "On oxides and halides in our tests, it missed measured formation enthalpies by 0.07 eV per atom and volumes by 1% on average. Its competing phases and elements may have used any of our builds. Put on one zero, their energies agreed within 0.13 meV per atom in nine of ten, but about one magnetic run in fifty ended in another state."}, "notes": ["A learned potential took the relaxation's first steps, and DFT finished it. No distortion of lower symmetry was looked for, except any that an order of spins or orbitals brings, so the crystal may be unstable against one.", "The hull is built from a list of measured and predicted phases of these elements, in the same method. Most of those were relaxed by a learned potential and then loosely by DFT, which in a few left the potential's cell as it was.", "In our tests the cohesive energies of 22 transition metals missed by 0.4 eV per atom on average, and a compound carries its elements' errors in proportion.", "A label such as Zr1 counts that element's sites, in the structure's order.", "The formation energy is relative to hcp Y (ferromagnetic in r²SCAN, unlike the real metal; the moments lower that metal by about 40 meV per Y atom), ω-Zr (lower in r²SCAN than its usual form) and F₂ molecules.", "The relaxed crystal is itself among the listed phases, one from the Materials Project.", "The gap of a halide in r²SCAN is typically 25 to 35% too narrow, by our tests."], "values": {"formation_energy_eV_per_atom": -4.137, "energy_above_hull_meV_per_atom": 1, "cohesive_energy_eV_per_atom": 5.95, "band_gap_eV": 6.57, "gap_is_direct": false, "least_direct_gap_eV": 6.59, "density_g_per_cm3": 4.28, "volume_Å3_per_atom": 13.21, "magnetic_order": "none", "dimensions_of_bonding": 3, "is_polar": false, "nearest_neighbours_Å": {"Zr–F": 1.99, "Y–F": 2.23}, "neighbours": {"Y": "8 F (2 at 2.23, 4 at 2.24 and 2 at 2.30 Å) [YF₈ triangular dodecahedron]", "Zr1": "6 F (2 at 1.99, 2 at 2.02 and 2 at 2.04 Å) [ZrF₆ octahedron]", "Zr2": "8 F at 2.03 to 2.29 Å [ZrF₈ triangular dodecahedron]", "F1": "2 Zr at 2.12 Å (179° apart)", "F2, F3, F6 and F7": "1 Zr at 1.99 to 2.05 Å and 1 Y at 2.23 to 2.30 Å", "F4 and F8": "2 Zr at 2.04 to 2.23 Å (152 to 153° apart)", "F5": "2 Zr at 2.02 and 2.29 Å (150° apart)"}, "lowest_mixture_of_other_formulas": [{"formula": "ZrF4", "space_group": "P2_1/c", "share_of_atoms": 0.789, "formation_energy_eV_per_atom": -4.045, "structure_is_from": "the Materials Project"}, {"formula": "YF3", "space_group": "Pnma", "share_of_atoms": 0.21, "formation_energy_eV_per_atom": -4.486, "structure_is_from": "the Materials Project"}], "energy_above_that_mixture_meV_per_atom": 1}, "structure": {"cell": {"a": 10.419, "b": 12.389, "c": 8.096, "beta": 106.06}, "sites": [["Y", "4e", 0, 0.1779, 0.25], ["Zr", "4e", 0, 0.7535, 0.25], ["Zr", "8f", 0.2121, 0.4661, 0.3262], ["F", "4e", 0, 0.4678, 0.25], ["F", "8f", 0.0263, 0.2545, 0.003], ["F", "8f", 0.1263, 0.0631, 0.1481], ["F", "8f", 0.1414, 0.3639, 0.7794], ["F", "8f", 0.1418, 0.1317, 0.7797], ["F", "8f", 0.1493, 0.1022, 0.4707], ["F", "8f", 0.1535, 0.3091, 0.3177], ["F", "8f", 0.1648, 0.4843, 0.0543]], "relaxed_in": "r²SCAN", "before_relaxation": {"source": "a calculated one from the Alexandria database", "space_group": "C2/c", "cell": {"a": 10.564, "b": 12.6, "c": 8.208, "beta": 106.19}, "sites": [["Y", "4e", 0, 0.1774, 0.25], ["Zr", "4e", 0, 0.7525, 0.25], ["Zr", "8f", 0.2122, 0.4656, 0.3264], ["F", "4e", 0, 0.4676, 0.25], ["F", "8f", 0.0281, 0.252, 0.0038], ["F", "8f", 0.1261, 0.0615, 0.1508], ["F", "8f", 0.1409, 0.365, 0.7791], ["F", "8f", 0.1427, 0.1344, 0.779], ["F", "8f", 0.1493, 0.1029, 0.4709], ["F", "8f", 0.1515, 0.3094, 0.3187], ["F", "8f", 0.1662, 0.4838, 0.0547]]}}, "notes_on_the_results": {"notes": ["Through its 8 F, Y shares corners with 8 Zr. Through its 6 F, Zr1 shares corners with 2 Y and 4 Zr (Zr–F–Zr 150 to 153°). Through its 8 F, Zr2 shares corners with 3 Y and 5 Zr.", "Another structure of this formula, one from the Materials Project in space group P-1, lies 1 meV per atom below the crystal, which counts as a tie, and has nearly the same volume.", "No moments survive from a start with parallel spins.", "The band gap is indirect, from Γ to the zone-boundary point k = (0, 1, 0). The least direct gap lies at Γ. Here k is in the reciprocal axes of the conventional cell."]}, "run_times": {"relaxation_and_ground_state": ["The learned potential PET-MAD, first guess at the structure, which DFT may not use (38 atoms): 15 s on 4 vCPUs (AMD EPYC).", "r²SCAN single point, 2 runs (38 atoms): 12 s (24 k-points, spin-polarised) and 15 s (84 k-points) on 16 vCPUs (AMD EPYC).", "r²SCAN relaxation (38 atoms, 24 k-points, 5 steps): 13 s on 16 vCPUs (AMD EPYC).", "r²SCAN single point with band energies, 2 runs (38 atoms, 24 k-points): 10 s (bands at 10 k-points) and 21 s (bands at 68 k-points) on 16 vCPUs (AMD EPYC).", "Together these used 20 vCPU-minutes."]}}